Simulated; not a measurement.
{"formula": "ClF3", "space_group": "Pnma", "property": "refractive index and optical absorption", "method": {"name": "r²SCAN+rVV10 by independent particles, moved to HSE06's gap, without excitons, local fields, phonons or spin–orbit coupling", "program": "dft", "known_error": "In our tests on three crystals of molecules or rare-gas atoms the refractive index was 6 to 9% too high, partly because their relaxed cells are denser than the measured ones."}, "notes": ["Local fields, which are strong in a molecule or a molecular ion, would lower the index most along its bonds, and can halve the birefringence.", "The onsets rest on HSE06's gap, which is too narrow in such crystals, and leave out excitons, which lower a real edge and so take back much of that error, or reverse it. In our two tests, that gap lay 0.3 and 0.4 eV above the measured edge of absorption.", "Coordinates of k are in the reciprocal axes of the conventional cell.", "The remaining notes are on the crystal's structure and ground state.", "In a crystal of molecules, the gap in r²SCAN+rVV10 was typically 35 to 45% narrower than by G₀W₀ in our tests."], "values": {"refractive_index_at_long_wavelengths": 1.65, "electronic_permittivity": 2.72, "refractive_index_at_589_nm": 1.67, "refractive_index_at_589_nm_by_polarisation": {"along a": 1.48, "along b": 1.95, "along c": 1.55}, "birefringence_at_long_wavelengths": 0.446, "birefringence_at_589_nm": 0.471, "abbe_number": 38, "onset_of_direct_absorption_at_1_per_μm_eV": 4.9, "onset_above_band_gap_eV": 0.03, "onset_of_direct_absorption_at_10_per_μm_eV": 5.14, "direct_absorption_at_589_nm_per_μm": 0, "efficiency_of_an_ideal_solar_cell_0.5_μm_thick_by_direct_absorption_percent": 0.0}, "structure": {"cell": {"a": 8.472, "b": 6.02, "c": 4.336}, "sites": [["Cl", "4c", 0.16, 0.25, 0.1109], ["F", "4c", 0.0432, 0.25, 0.4044], ["F", "8d", 0.1525, 0.5376, 0.1283]], "relaxed_in": "r²SCAN+rVV10", "starting_structure": "a calculated one from the Materials Project"}, "ground_state": {"method": "r²SCAN+rVV10", "program": "dft", "energy_above_hull_meV_per_atom": 0, "magnetic_order": "none"}, "notes_on_the_results": {"notes": ["Every transition is moved up by 1.66 eV, which makes the least direct gap 4.90 eV, as in HSE06. The band gap in HSE06 is 4.88 eV, and without phonons nothing is absorbed between the two.", "The transition across r²SCAN+rVV10's least direct gap, at a point near k = (0, 0.27, 0.36), is weak: its Kane energy 2|p|²/m is 0.04 eV, as a mean over polarisations (0.00 along a, 0.00 along b and 0.11 along c). No transition at that point up to 3.0 eV higher has a mean Kane energy of 1 eV.", "Some polarisation reaches 1 per μm at 4.90 eV, and at 4.99 eV all of them do, a spread of 0.09 eV. By axis, it is first reached at 4.95 eV along a, 4.99 eV along b and 4.90 eV along c.", "Up to 12 eV, the mean ε₂, smoothed by 0.1 eV, has peaks of 1.3 at 5.3 eV, 2.4 at 7.0 eV and 7.7 at 8.5 eV."]}, "run_times": {"this_property": ["HSE06 single point with band energies (16 atoms, 45 k-points, bands at 10 k-points): 18 s on 16 vCPUs (AMD EPYC).", "r²SCAN+rVV10 single point with independent-particle optics (16 atoms, 80 k-points, 40-point k-mesh for the optics, 104 bands, k·p interpolation between the k-points): 41 s on 4 vCPUs (AMD EPYC).", "r²SCAN+rVV10 single point with independent-particle optics (16 atoms, 80 k-points, 1 k-point for the optics, 26 empty bands): 19 s on 4 vCPUs (AMD EPYC).", "Together these used 8.8 vCPU-minutes."]}}